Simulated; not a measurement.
{"formula": "Ti5Rh4Pt", "space_group": "P4/mmm", "property": "relaxed structure and formation energy", "method": {"name": "r²SCAN", "program": "dft", "known_error": "On alloys and other crystals with few anions or none in our tests, it missed measured formation enthalpies by 0.05 eV per atom and volumes by 1.5% on average. Its competing phases and elements may have used any of our builds. Put on one zero, their energies agreed within 0.13 meV per atom in nine of ten, but about one magnetic run in fifty ended in another state."}, "notes": ["A learned potential took the relaxation's first steps, and DFT finished it. No distortion of lower symmetry was looked for, except any that an order of spins or orbitals brings, so the crystal may be unstable against one.", "The values with spin–orbit coupling rest on a further run, with no atom moved and the spins started along c. All the others leave it out.", "The hull is built from a list of measured and predicted phases of these elements, in the same method. Most of those were relaxed by a learned potential and then loosely by DFT, which in a few left the potential's cell as it was.", "In our tests the cohesive energies of 22 transition metals missed by 0.4 eV per atom on average, and a compound carries its elements' errors in proportion.", "The states at the Fermi level are averaged over about 0.1 eV.", "A label such as Ti1 counts that element's sites, in the structure's order.", "The formation energy is relative to ω-Ti (lower in r²SCAN than its usual form), fcc Rh and fcc Pt.", "Our list of phases has no other structure of this formula, so none was compared.", "r²SCAN can give a metal moments that are too large, or that the real one lacks, and can choose the wrong order."], "caution": "Some of these results are doubtful; see the notes after them.", "structure": {"cell": {"a": 2.919, "c": 17.508}, "sites": [["Ti", "1a", 0, 0, 0], ["Ti", "2g", 0, 0, 0.1966], ["Ti", "2g", 0, 0, 0.3928], ["Rh", "2h", 0.5, 0.5, 0.1035], ["Rh", "2h", 0.5, 0.5, 0.2897], ["Pt", "1d", 0.5, 0.5, 0.5]], "relaxed_in": "r²SCAN", "before_relaxation": {"source": "a calculated one from the Alexandria database", "space_group": "P4/mmm", "cell": {"a": 2.921, "c": 17.713}, "sites": [["Ti", "1a", 0, 0, 0], ["Ti", "2g", 0, 0, 0.1968], ["Ti", "2g", 0, 0, 0.3936], ["Rh", "2h", 0.5, 0.5, 0.0993], ["Rh", "2h", 0.5, 0.5, 0.2936], ["Pt", "1d", 0.5, 0.5, 0.5]]}}, "values": {"formation_energy_eV_per_atom": -0.823, "energy_above_hull_meV_per_atom": 30, "cohesive_energy_eV_per_atom": 5.91, "band_gap_eV": 0.0, "states_at_fermi_level_per_eV_per_atom": 0.79, "unenhanced_sommerfeld_coefficient_mJ_per_K2_per_mol_of_atoms": 1.87, "density_g_per_cm3": 9.42, "volume_Å3_per_atom": 14.92, "magnetic_order": "antiferromagnetic", "kind_of_order_is_decided_in_this_method": false, "net_moment_μB_per_formula_unit": 0.0, "formation_energy_with_spin_orbit_eV_per_atom": -0.819, "band_gap_with_spin_orbit_eV": 0.0, "states_at_fermi_level_with_spin_orbit_per_eV_per_atom": 0.81, "dimensions_of_bonding": 3, "is_polar": false, "nearest_neighbours_Å": {"Ti–Rh": 2.63, "Ti–Pt": 2.79}, "neighbours": {"Ti1": "8 Rh at 2.75 Å and 6 Ti (4 at 2.92 and 2 at 3.44 Å)", "Ti2": "8 Rh at 2.63 Å and 6 Ti (4 at 2.92 and 2 at 3.44 Å)", "Ti3": "4 Rh at 2.74 Å, 4 Pt at 2.79 Å and 5 Ti (4 at 2.92 and 1 at 3.44 Å)", "Rh1": "8 Ti (4 at 2.63 and 4 at 2.75 Å) and 4 Rh at 2.92 Å", "Rh2": "8 Ti (4 at 2.63 and 4 at 2.74 Å) and 4 Rh at 2.92 Å", "Pt": "8 Ti at 2.79 Å and 4 Pt at 2.92 Å [cuboctahedron]"}, "shortest_distances_of_other_pairs_Å": {"Rh–Pt": 3.68}, "lowest_mixture_of_other_formulas": [{"formula": "TiRh", "space_group": "Cmcm", "share_of_atoms": 0.8, "formation_energy_eV_per_atom": -0.814, "structure_is_by_analogy": true}, {"formula": "TiPt", "space_group": "P2_1/m", "share_of_atoms": 0.2, "formation_energy_eV_per_atom": -1.005, "structure_is_by_analogy": true}], "energy_above_that_mixture_meV_per_atom": 30}, "notes_on_the_results": {"notes": ["The magnetic order is undecided, since the lowest states are too close to rank with confidence."]}, "run_times": {"relaxation_and_ground_state": ["The learned potential PET-MAD, first guess at the structure, which DFT may not use (10 atoms): 11 s on 4 vCPUs (AMD EPYC).", "r²SCAN single point, 10 runs (10 atoms): from 11 s (200 k-points, light settings) to 68 s (576 k-points, spin-polarised) on 4 vCPUs (AMD EPYC), summing to 4.2 min.", "r²SCAN single point, 5 runs (spin-polarised): from 14 s (20 atoms, 144 k-points, light settings) to 58 s (40 atoms, 64 k-points, light settings) on 16 vCPUs (AMD EPYC), summing to 2.2 min.", "r²SCAN relaxation, 4 runs (spin-polarised): from 20 s (10 atoms, 576 k-points, 5 steps) to 62 s (20 atoms, 288 k-points, 6 steps) on 16 vCPUs (AMD EPYC), summing to 2.2 min.", "r²SCAN single point, 4 runs (20 atoms, spin-polarised, light settings): from 31 s (121 k-points) to 2.4 min (100 k-points) on 16 vCPUs (AMD EPYC), summing to 4.8 min.", "r²SCAN single point, 2 runs (20 atoms, 100 k-points, spin-polarised, light settings): 76 to 77 s each on 4 vCPUs (AMD EPYC).", "r²SCAN single point with band energies (20 atoms, 288 k-points, bands at 119 k-points, spin-polarised): 52 s on 16 vCPUs (AMD EPYC).", "r²SCAN single point with density of states (20 atoms, 98 k-points, 784-point k-mesh for the density of states, spin-polarised): 33 s on 16 vCPUs (AMD EPYC).", "r²SCAN+SOC single point with density of states (20 atoms, 98 k-points, 784-point k-mesh for the density of states): 2.5 min on 16 vCPUs (AMD EPYC).", "Together these used 4.0 vCPU-hours."]}}